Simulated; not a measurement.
{"formula": "Na4CoO4", "space_group": "P-1", "property": "band gap", "method": {"name": "HSE06, without phonons or spin–orbit coupling", "program": "dft", "known_error": "In our tests on 44 magnetic insulators of 3d metals, HSE06 missed the measured gap, mostly an edge of absorption, by 0.7 eV on average, and was usually too wide."}, "notes": ["Whether the gap is direct is judged in the zone of the magnetic cell, which is twice as large as the crystal's primitive cell and folds its bands.", "Excitations within a partly filled d shell can absorb light far below this gap.", "The remaining notes are on the crystal's structure and ground state.", "r²SCAN+U can choose the wrong magnetic order, or give one to a crystal that really has none."], "structure": {"cell": {"a": 5.656, "b": 5.673, "c": 8.595, "alpha": 71.4, "beta": 80.84, "gamma": 68.28}, "sites": [["Na", "2i", 0.2318, 0.4789, 0.0698], ["Na", "2i", 0.2488, 0.2382, 0.4863], ["Na", "2i", 0.244, 0.6002, 0.6802], ["Na", "2i", 0.2582, 0.0516, 0.8971], ["Co", "2i", 0.2199, 0.843, 0.2543], ["O", "2i", 0.0223, 0.1664, 0.1386], ["O", "2i", 0.0265, 0.6337, 0.3041], ["O", "2i", 0.3539, 0.8458, 0.4279], ["O", "2i", 0.4757, 0.7061, 0.1174]], "relaxed_in": "r²SCAN+U (U = 2.3 eV on Co)", "starting_structure": "a calculated one from the Open Quantum Materials Database"}, "values": {"band_gap_eV": 3.24, "gap_type": "indirect, but nearly direct", "least_direct_gap_eV": 3.26, "sizes_of_the_largest_moments_within_atomic_spheres_μB": {"Co": 3.08, "O": 0.38}}, "ground_state": {"method": "r²SCAN+U", "program": "dft", "energy_above_hull_meV_per_atom": 0, "band_gap_eV": 1.95, "magnetic_order": "antiferromagnetic"}, "run_times": {"this_property": ["HSE06 single point with band energies (36 atoms, 20 k-points, bands at 6 k-points, spin-polarised): 77 s on 32 vCPUs (AMD EPYC)."]}}